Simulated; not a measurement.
{"formula": "Co4Zn3", "space_group": "I4/mmm", "property": "magnetic ground state among collinear orders", "method": {"name": "r²SCAN", "program": "dft", "known_error": "On metals of V to Ni other than oxides and halides in our tests, it told rightly whether a magnet has a net moment or is an antiferromagnet in 82 of 96, made strong magnets' net moments 14% too large on average, and gave moments to 13 of 22 that have no magnetic order. Its competing phases and elements may have used any of our builds. Put on one zero, their energies agreed within 0.13 meV per atom in nine of ten, but about one magnetic run in fifty ended in another state."}, "notes": ["The moments are spins alone, and a site's is that within a sphere whose radius is about 0.4 of its atom's shortest bond.", "A label such as Co1 counts that element's sites, in the structure's order.", "Moments that are too large can reverse the polarisation's sign, as they do in iron.", "r²SCAN puts the magnetic metals Cr, Fe and Co too low in energy beside many of their compounds, so one that has been made can seem unstable, most of all where that element is among its competing phases.", "In our tests r²SCAN made most magnetic metals' net moments too large, a few by over half. A weak moment can be several times too large, and even a large one may not be real."], "caution": "Some of these results are doubtful; see the notes after them.", "values": {"magnetic_order": "ferromagnetic", "kind_of_order_is_decided_in_this_method": true, "net_moment_μB_per_formula_unit": 6.62, "magnetisation_T": 0.93, "site_moments_μB": {"Co1": 1.79, "Co2": 1.79, "Zn1": -0.05}, "spin_polarisation_at_fermi_level_percent": -42, "list_of_orders": [{"order": "parallel spins", "energy_meV_per_magnetic_atom": 0}, {"order": "spins opposed in none of the Co1–Co2 pairs at 2.39 Å, all of the Co2–Co2 pairs at 3.50 Å and none of the Co1–Co1 pairs at 5.78 Å", "energy_meV_per_magnetic_atom": 8.6}, {"order": "spins opposed in none of the Co1–Co2 pairs at 2.39 Å, none of the Co2–Co2 pairs at 3.50 Å and all of the Co1–Co1 pairs at 5.78 Å", "energy_meV_per_magnetic_atom": 9.2}, {"order": "spins opposed in all of the Co1–Co2 pairs at 2.39 Å, none of the Co2–Co2 pairs at 3.50 Å and none of the Co1–Co1 pairs at 5.78 Å", "energy_meV_per_magnetic_atom": 269}]}, "structure": {"cell": {"a": 2.627, "c": 24.105}, "sites": [["Co", "4e", 0, 0, 0.1358], ["Co", "4e", 0, 0, 0.4268], ["Zn", "2a", 0, 0, 0], ["Zn", "4e", 0, 0, 0.2912]], "relaxed_in": "r²SCAN", "starting_structure": "a calculated one from the Alexandria database"}, "ground_state": {"method": "r²SCAN", "program": "dft", "energy_above_hull_meV_per_atom": 58}, "notes_on_the_results": {"notes": ["By their coarse meshes of k-points, the list's energies can be several meV off.", "The polarisation is averaged over about 0.1 eV, and is negative since it favours the minority spin.", "This is the lowest state found from 18 collinear starts. The list's distances and energies, per Co, are from rougher runs with fewer k-points, on the structure relaxed from parallel spins. With the two compared states relaxed and with the full k-points, the best other state lies 5.0 meV per Co higher. The list leaves out further states, from +13.5 up."]}}